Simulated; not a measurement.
{"formula": "PbCdCoO4", "space_group": "Imma", "property": "relaxed structure and formation energy", "method": {"name": "r²SCAN+U (U = 2.3 eV on Co)", "program": "dft", "known_error": "On oxides and halides with a U in our tests, it missed measured formation enthalpies by 0.03 eV per atom and volumes by 1% on average. Its competing phases and elements may have used any of our builds. Put on one zero, their energies agreed within 0.13 meV per atom in nine of ten, but about one magnetic run in fifty ended in another state."}, "notes": ["A learned potential took the relaxation's first steps, and DFT finished it. No distortion of lower symmetry was looked for, except any that an order of spins or orbitals brings, so the crystal may be unstable against one.", "The values with spin–orbit coupling rest on a further run, with no atom moved and the spins started along c. All the others leave it out. In our tests on four compounds of Pb, formation energies lay 0.12 eV per atom below measured enthalpies on average without the coupling, and 0.03 below with it.", "The hull is built from a list of measured and predicted phases of these elements, in the same method. Most of those were relaxed by a learned potential and then loosely by DFT, which in a few left the potential's cell as it was.", "The energies of the metals with a U, and of O₂, F₂ and Cl₂, each have a shift that is fitted to measured formation enthalpies.", "A label such as O1 counts that element's sites, in the structure's order.", "The formation energy is relative to fcc Pb, hcp Cd, Co's fitted energy and O₂'s fitted energy.", "Our list of phases has no other structure of this formula, so none was compared.", "Its gap is called direct or indirect in the zone of the magnetic cell, which is twice as large as the crystal's primitive cell and folds its bands.", "In our tests on oxides, the gap in r²SCAN with a U missed measured ones by 0.5 eV on average, and was about as often too wide as too narrow.", "r²SCAN+U can choose the wrong magnetic order, or give one to a crystal that really has none."], "caution": "Some of these results are doubtful; see the notes after them.", "structure": {"cell": {"a": 6.287, "b": 6.616, "c": 9.096}, "sites": [["Pb", "4a", 0, 0, 0], ["Cd", "4e", 0, 0.25, 0.6411], ["Co", "4c", 0.25, 0.25, 0.25], ["O", "8h", 0, 0.0341, 0.2347], ["O", "8i", 0.2322, 0.25, 0.0129]], "relaxed_in": "r²SCAN+U (U = 2.3 eV on Co)", "before_relaxation": {"source": "a calculated one from the Alexandria database", "space_group": "Imma", "cell": {"a": 6.367, "b": 6.69, "c": 9.218}, "sites": [["Pb", "4a", 0, 0, 0], ["Cd", "4e", 0, 0.25, 0.641], ["Co", "4c", 0.25, 0.25, 0.25], ["O", "8h", 0, 0.0365, 0.2358], ["O", "8i", 0.233, 0.25, 0.0142]]}}, "values": {"formation_energy_eV_per_atom": -1.229, "energy_above_hull_meV_per_atom": 46, "band_gap_eV": 0.28, "gap_is_direct": true, "least_direct_gap_eV": 0.28, "density_g_per_cm3": 7.77, "volume_Å3_per_atom": 13.51, "magnetic_order": "antiferromagnetic", "kind_of_order_is_decided_in_this_method": true, "net_moment_μB_per_formula_unit": 0.0, "formation_energy_with_spin_orbit_eV_per_atom": -1.193, "band_gap_with_spin_orbit_eV": 0.29, "dimensions_of_bonding": 3, "is_polar": false, "nearest_neighbours_Å": {"Co–O": 2.13, "Pb–O": 2.15, "Cd–O": 2.19}, "neighbours": {"Pb": "6 O (2 at 2.15 and 4 at 2.21 Å) [PbO₆ octahedron, angles 82 to 98°]", "Cd": "4 O at 2.19 Å [CdO₄ tetrahedron, angles 100 to 118°]", "Co": "6 O (4 at 2.13 and 2 at 2.16 Å) [CoO₆ octahedron, angles 84 to 96°]", "O1": "2 Co at 2.13 Å, 1 Pb at 2.15 Å and 1 Cd at 2.19 Å", "O2": "1 Co at 2.16 Å, 1 Cd at 2.19 Å and 2 Pb at 2.21 Å"}, "shortest_distances_of_other_pairs_Å": {"Co–Co": 3.14, "Pb–Co": 3.22, "Pb–Pb": 3.31, "Pb–Cd": 3.66, "Cd–Cd": 3.72, "Cd–Co": 3.79}, "lowest_mixture_of_other_formulas": [{"formula": "PbCd2O4", "space_group": "Pbam", "share_of_atoms": 0.5, "formation_energy_eV_per_atom": -1.26, "structure_is_from": "the Materials Project"}, {"formula": "Co3O4", "space_group": "Fd-3m", "share_of_atoms": 0.333, "formation_energy_eV_per_atom": -1.309, "structure_is_from": "the Materials Project"}, {"formula": "Pb3O4", "space_group": "P4_2/mbc", "share_of_atoms": 0.167, "formation_energy_eV_per_atom": -1.251, "structure_is_from": "the Materials Project"}], "energy_above_that_mixture_meV_per_atom": 46}, "notes_on_the_results": {"notes": ["Through its 6 O, Pb shares edges with 2 Pb and 4 Co, and corners with 6 Cd. Through its 4 O, Cd shares corners with 6 Pb and 6 Co. Through its 6 O, Co shares edges with 4 Pb and 2 Co, and corners with 6 Cd.", "Occupations of the d shells' natural orbitals, out of 1 for each spin, with U = 2.3 eV on Co: Co, majority 1.00 × 2, 0.99 × 3 and minority 0.99, 0.98, 0.13, 0.11, 0.03.", "The electrons with a U may settle in several states, and this is the lowest that a search found in this cell.", "Spin–orbit coupling changes the gap by at most a third, and on average narrows the direct gaps by under a third of the least one, so the bands are taken not to be inverted by it. Its band edges weren't searched for again with spin–orbit coupling, so its gap with that may be too wide."]}, "run_times": {"relaxation_and_ground_state": ["The learned potential PET-OMat, first guess at the structure, which DFT may not use (14 atoms): 22 s on 4 vCPUs (AMD EPYC).", "r²SCAN+U single point, 9 runs: from 13 s (14 atoms, 144 k-points, light settings) to 30 s (14 atoms, 160 k-points, spin-polarised, light settings) on 4 vCPUs (Intel Xeon), summing to 3.4 min.", "r²SCAN+U single point, 10 runs (spin-polarised): from 5 s (14 atoms, 192 k-points, light settings) to 65 s (28 atoms, 256 k-points) on 16 vCPUs, summing to 4.9 min.", "r²SCAN+U search for the lowest filling of the orbitals, 2 runs (spin-polarised, light settings): 60 s (28 atoms, 8 k-points) and 2.3 min (14 atoms, 16 k-points) on 4 vCPUs (Intel Xeon).", "r²SCAN+U relaxation (14 atoms, 192 k-points, spin-polarised, 6 steps): 42 s on 16 vCPUs (Intel Xeon).", "r²SCAN+U single point with band energies, 3 runs (28 atoms, spin-polarised): from 13 s (36 k-points, bands at 11 k-points) to 37 s (256 k-points, bands at 66 k-points) on 16 vCPUs (AMD EPYC), summing to 77 s.", "r²SCAN+U+SOC single point with band energies (28 atoms, 36 k-points, bands at 11 k-points): 95 s on 16 vCPUs (Intel Xeon).", "Together these used 2.7 vCPU-hours."]}}